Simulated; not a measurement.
{"formula": "BaRhS2", "space_group": "Cmcm", "property": "magnetic ground state among collinear orders", "method": {"name": "r²SCAN+rVV10", "program": "dft", "known_error": "On metals with no moment on V to Ni or in an f shell in our tests, it told rightly whether a magnet has a net moment or is an antiferromagnet in 4 of 7, gave moments to 7 of 18 that have no magnetic order, and made weak magnets' moments several times too large. Its competing phases and elements may have used any of our builds. Put on one zero, their energies agreed within 0.13 meV per atom in nine of ten, but about one magnetic run in fifty ended in another state."}, "notes": ["The moments are spins alone, and a site's is that within a sphere whose radius is about 0.4 of its atom's shortest bond."], "caution": "Some of these results are doubtful; see the notes after them.", "structure": {"cell": {"a": 6.725, "b": 10.755, "c": 5.404}, "sites": [["Ba", "4c", 0, 0.3501, 0.25], ["Rh", "4a", 0, 0, 0], ["S", "8g", 0.2352, 0.0992, 0.25]], "relaxed_in": "r²SCAN+rVV10", "starting_structure": "a calculated one from the Alexandria database"}, "values": {"magnetic_order": "ferromagnetic", "kind_of_order_is_decided_in_this_method": false, "net_moment_μB_per_formula_unit": 0.34, "magnetisation_T": 0.04, "site_moments_μB": {"Rh": 0.19, "S": 0.04}, "spin_polarisation_at_fermi_level_percent": -52, "list_of_orders": [{"order": "parallel spins", "energy_meV_per_magnetic_atom": 0}, {"order": "no moments", "energy_meV_per_magnetic_atom": 4.3}, {"order": "spins opposed in half of the Rh–Rh pairs at 2.70 Å", "energy_meV_per_magnetic_atom": 5.8}]}, "ground_state": {"method": "r²SCAN+rVV10", "program": "dft", "energy_above_hull_meV_per_atom": 112}, "notes_on_the_results": {"notes": ["By their coarse meshes of k-points, the list's energies can be several meV off.", "The polarisation is averaged over about 0.1 eV, and is negative since it favours the minority spin.", "The magnetic order is undecided, since the lowest states are too close to rank with confidence. One of them has opposed spins and no net moment, and the values are for another. DFT often gives a metal weak moments that the real one lacks, so this one's may not be real.", "No state is clearly lower than this one, of those found from 11 collinear starts. The list's distances and energies, per Rh, are from rougher runs with fewer k-points, on the structure relaxed from parallel spins. With the two compared states relaxed and with the full k-points, the best other state (spins opposed in half of the pairs at 2.70 Å) lies 2.5 meV per Rh higher. One rougher run, whose opposed spins are slight within the atomic spheres, ended 0.8 meV per Rh above parallel spins, and isn't counted among the other states."]}}